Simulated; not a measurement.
{"formula": "Pd3PtAl3Ge", "space_group": "R3", "property": "relaxed structure and formation energy", "method": {"name": "r²SCAN", "program": "dft", "known_error": "On alloys and other crystals with few anions or none in our tests, it missed measured formation enthalpies by 0.05 eV per atom and volumes by 1.5% on average. Its competing phases and elements may have used any of our builds. Put on one zero, their energies agreed within 0.13 meV per atom in nine of ten, but about one magnetic run in fifty ended in another state."}, "notes": ["A learned potential took the relaxation's first steps, and DFT finished it. No distortion of lower symmetry was looked for, except any that an order of spins or orbitals brings, so the crystal may be unstable against one.", "The values with spin–orbit coupling rest on a further run, with no atom moved. All the others leave it out.", "The hull is built from a list of measured and predicted phases of these elements, in the same method. Most of those were relaxed by a learned potential and then loosely by DFT, which in a few left the potential's cell as it was.", "In our tests the cohesive energies of 22 transition metals missed by 0.4 eV per atom on average, and a compound carries its elements' errors in proportion.", "The states at the Fermi level are averaged over about 0.1 eV.", "The formation energy is relative to fcc Pd (ferromagnetic in r²SCAN, unlike the real metal; the moments lower that metal by about 10 meV per Pd atom), fcc Pt, fcc Al and diamond Ge.", "Our list of phases has no other structure of this formula, so none was compared."], "values": {"formation_energy_eV_per_atom": -0.817, "energy_above_hull_meV_per_atom": 38, "cohesive_energy_eV_per_atom": 4.9, "band_gap_eV": 0.0, "states_at_fermi_level_per_eV_per_atom": 0.22, "unenhanced_sommerfeld_coefficient_mJ_per_K2_per_mol_of_atoms": 0.52, "density_g_per_cm3": 9.5, "volume_Å3_per_atom": 14.59, "magnetic_order": "none", "formation_energy_with_spin_orbit_eV_per_atom": -0.807, "band_gap_with_spin_orbit_eV": 0.0, "states_at_fermi_level_with_spin_orbit_per_eV_per_atom": 0.23, "dimensions_of_bonding": 3, "is_polar": true, "nearest_neighbours_Å": {"Pd–Ge": 2.57, "Pt–Ge": 2.57, "Pd–Al": 2.59}, "neighbours": {"Pd": "2 Ge at 2.57 and 2.67 Å, 5 Al at 2.59 to 2.67 Å, 4 Pd (2 at 2.99 and 2 at 3.01 Å) and 2 Pt at 3.02 and 3.04 Å", "Pt": "1 Ge at 2.57 Å, 6 Al (3 at 2.61 and 3 at 2.63 Å) and 6 Pd (3 at 3.02 and 3 at 3.04 Å)", "Al": "5 Pd at 2.59 to 2.67 Å, 2 Pt at 2.61 and 2.63 Å, 4 Al (2 at 2.98 and 2 at 3.03 Å) and 2 Ge at 3.03 and 3.06 Å", "Ge": "6 Pd (3 at 2.57 and 3 at 2.67 Å), 1 Pt at 2.57 Å and 6 Al (3 at 3.03 and 3 at 3.06 Å)"}, "lowest_mixture_of_other_formulas": [{"formula": "Pd3PtAl4", "space_group": "R3", "share_of_atoms": 0.5, "formation_energy_eV_per_atom": -0.984, "structure_is_from": "OQMD"}, {"formula": "PdGe", "space_group": "Pnma", "share_of_atoms": 0.25, "formation_energy_eV_per_atom": -0.418, "structure_is_from": "the Materials Project"}, {"formula": "PdPtAl2", "space_group": "P2_1", "share_of_atoms": 0.25, "formation_energy_eV_per_atom": -1.034, "structure_is_from": "OQMD"}], "energy_above_that_mixture_meV_per_atom": 38}, "structure": {"cell": {"a": 6.936, "c": 8.406}, "sites": [["Pd", "9b", 0.0337, 0.77, 0], ["Pt", "3a", 0, 0, 0.5327], ["Al", "9b", 0.1087, 0.4005, 0.4328], ["Ge", "3a", 0, 0, 0.2269]], "relaxed_in": "r²SCAN", "before_relaxation": {"source": "a calculated one, made by putting other elements into a structure from the Materials Project or the Crystallography Open Database and relaxing it with the learned potential PET-OMat", "space_group": "R3", "cell": {"a": 6.995, "c": 8.514}, "sites": [["Pd", "9b", 0.0306, 0.7673, 0], ["Pt", "3a", 0, 0, 0.5346], ["Al", "9b", 0.1059, 0.3984, 0.4343], ["Ge", "3a", 0, 0, 0.2278]]}}, "notes_on_the_results": {"notes": ["No lower state came from starting with parallel spins."]}, "run_times": {"relaxation_and_ground_state": ["The learned potential PET-MAD, first guess at the structure, which DFT may not use (8 atoms): 19 s on 4 vCPUs (AMD EPYC).", "r²SCAN single point, 5 runs (8 atoms): from 8 s (250 k-points, light settings) to 21 s (686 k-points) on 4 vCPUs (AMD EPYC), summing to 66 s.", "r²SCAN relaxation (8 atoms, 324 k-points, 5 steps): 10 s on 16 vCPUs (AMD EPYC).", "r²SCAN single point with band energies (8 atoms, 432 k-points, bands at 342 k-points): 10 s on 16 vCPUs (AMD EPYC).", "r²SCAN single point with density of states (8 atoms, 175 k-points, 1,400-point k-mesh for the density of states): 12 s on 16 vCPUs (AMD EPYC).", "r²SCAN+SOC single point with density of states (8 atoms, 175 k-points, 1,400-point k-mesh for the density of states): 23 s on 16 vCPUs (AMD EPYC).", "Together these used 20 vCPU-minutes."]}}